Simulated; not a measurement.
{"formula": "BiGaSeO6", "space_group": "P-31c", "property": "refractive index and optical absorption", "method": {"name": "r²SCAN by independent particles, moved to HSE06's gap, without excitons, local fields, phonons or spin–orbit coupling", "program": "dft", "known_error": "In our tests on 54 crystals with direct gaps over 1.2 eV, it missed the refractive index measured below the gap by 3% on average, while Abbe numbers were about a quarter too high, and absorption near the edge was often only half the measured."}, "notes": ["The onsets share the error of HSE06's gap. In our tests on 56 compounds of Tl, Pb or Bi, HSE06 without spin–orbit coupling missed the measured gap by 0.5 eV on average, and was usually too wide.", "Coordinates of k are in the reciprocal axes of the conventional cell.", "The remaining notes are on the crystal's structure and ground state.", "With spin–orbit coupling a gap in r²SCAN is usually too narrow, so it needn't be nearer the real one than the gap without."], "caution": "Some of these results are doubtful; see the notes after them.", "values": {"refractive_index_at_long_wavelengths": 2.15, "electronic_permittivity": 4.6, "refractive_index_at_589_nm": 2.22, "refractive_index_at_589_nm_by_polarisation": {"across c": 2.21, "along c": 2.25}, "birefringence_at_long_wavelengths": 0.03, "birefringence_at_589_nm": 0.037, "abbe_number": 19, "onset_of_direct_absorption_at_1_per_μm_eV": 3.53, "onset_above_band_gap_eV": 0.42, "onset_of_direct_absorption_at_10_per_μm_eV": 3.73, "direct_absorption_at_589_nm_per_μm": 0, "efficiency_of_an_ideal_solar_cell_0.5_μm_thick_by_direct_absorption_percent": 1.0}, "structure": {"cell": {"a": 5.015, "c": 9.937}, "sites": [["Bi", "2b", 0, 0, 0], ["Ga", "2c", "1/3", "2/3", 0.25], ["Se", "2d", "2/3", "1/3", 0.25], ["O", "12i", 0.0238, 0.3875, 0.6459]], "relaxed_in": "r²SCAN", "starting_structure": "a calculated one from the Alexandria database"}, "ground_state": {"method": "r²SCAN", "program": "dft", "energy_above_hull_meV_per_atom": 58, "magnetic_order": "none"}, "notes_on_the_results": {"notes": ["Every transition is moved up by 0.89 eV, which makes the least direct gap 3.53 eV, as in HSE06. The band gap in HSE06 is 3.11 eV, and without phonons nothing is absorbed between the two.", "The transition across r²SCAN's least direct gap, at a point near k = (0.34, 0.31, 0.34), is allowed: its Kane energy 2|p|²/m is 1.18 eV, as a mean over polarisations (1.8 across c and 0.00 along c). That is summed over the 2 transitions within about 0.03 eV of the lowest.", "The polarisations' onsets lie close together: their spread, from where one reaches 1 per μm to where all do, is 0.07 eV.", "Up to 11 eV, the mean ε₂, smoothed, has peaks of 2.9 at 4.1 eV, 5.6 at 6.0 eV and 4.9 at 7.5 eV.", "Sunlight (AM1.5G) offers 1.3 mA/cm² above the band gap of 3.11 eV, of which a film 500 nm thick on a mirror, with no reflection at its front, absorbs 0.4 by direct transitions. With only the radiative loss of a perfect absorber with that gap, a film's efficiency would be 1.0%. With so indirect a gap a real film also absorbs with a phonon's help, as silicon does, and could be far more efficient.", "Spin–orbit coupling, which is left out, narrows the least direct gap by 0.60 eV, and may move the onsets by as much. A solar cell's efficiency could be far from this one.", "The remaining notes are on the crystal's structure and ground state.", "Without spin–orbit coupling, a wide gap in r²SCAN of an oxide of Bi is typically within about 10% of the measured edge of absorption."]}, "run_times": {"this_property": ["HSE06 single point with band energies (18 atoms, 48 k-points, bands at 1 k-point): 25 s on 16 vCPUs (AMD EPYC).", "r²SCAN single point with independent-particle optics, 2 runs (18 atoms, 108 k-points): 12 s (1 k-point for the optics, 28 empty bands) and 9.6 min (50 empty bands) on 4 vCPUs (AMD EPYC).", "Together these used 46 vCPU-minutes."]}}